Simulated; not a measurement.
{"title": "The residual resistivity of Al (fcc) with Mg on sites of Al, 5.8 for each 100 of all its sites", "composition, at.%": {"Al": 94.2, "Mg": 5.8}, "the perfect crystal": "Al (fcc), Fm-3m (225)", "series": ["The residual resistivity of Al (fcc) with Mg on sites of Al", "The residual resistivity of Al (fcc) with defects, about 6 for each 100 of all the crystal's sites", "The residual resistivity of metals with Mg on sites of the host, about 6 for each 100 of all the crystal's sites"], "method": "The Kubo–Greenwood formula, summed by our own script on the levels and velocities of plane-wave PAW DFT in VASP 6.6.1, in r²SCAN, PBEsol and LDA, all on structures that PBEsol relaxed at 400 eV on 2×2×2 k-points. Each method has one self-consistent run on each cell, on 8 other inequivalent k-points, at 400 eV, with a Gaussian smearing of 0.1 eV and the PBE PAW datasets Mg and Al. The runs have no spin, and no moments were tried. A periodic cell conducts perfectly by itself, so each one's conductivity, as a mean over directions, was summed with an added scattering rate η of 0.1 to 0.5 eV (a Lorentzian's half width), and fitted to 1/(ρ + aη) + cη. The result is the cells' mean ρ, and the extrapolation is our own. The atoms are at rest, so it leaves out phonons, as well as grain boundaries, surfaces, spin–orbit coupling and localisation beyond the cell.", "structures found by": "Three supercells of different shapes each had 208 Al sites. In each, 12 random Al atoms were replaced by Mg. Each cell was shaken and relaxed on the learned potential PET-MAD, and PBEsol then relaxed its atoms and its cell. The disorder is frozen in, and wasn't annealed. We didn't calculate whether the crystal would hold so much, or would hold it in this form, so a real film may instead have other defects, clusters or a second phase.", "our tests": "We compared about 680 of our results with about 3 defects for each 100 sites, in PBEsol, with the dilute limit by another method and program, which they needn't match exactly. In hosts with ample carriers, about 530 defects with no spin gave a median of 0.99 times that limit, with four fifths between 0.78 and 1.22 times, and all between 0.3 and 2.5. Another 70 weak scatterers, whose limit is under 5 µΩ·cm, gave 0.8 to 2.3 times, and 34 that were run with spin 0.2 to 1.9. In semimetals and other hosts with few carriers, 46 gave 0.1 to 3.3 times. That leaves out the cases that we call unresolved and ten whose guests lay in another place, and no larger amount was compared. The functionals share these errors, so their spread is no bound on them.", "lab check": "This method narrowly passed its lab check on crystals. r²SCAN (or PBEsol, for three with moments) was off by a factor of 1.32 on average, where our limit for passing is 1.35, against the measured residual resistivities of 21 crystals with 2 to 26% of vacancies or solutes. It gave 0.6 to 1.3 times the measured value, but 3.5 times for one nitride whose perfect crystal is unstable. It put in the right order all ten pairs that differ only in amount, and whose measured values differ by over 20%. None had interstitials or exchanged atoms, and none was of NiAl, TiN, Ru, Mo, Rh or Ir.", "results": {"r²SCAN": {"the residual resistivity, in µΩ·cm": 2.4, "the same from each cell alone, µΩ·cm": [2.8, 2.2, 2.0], "the same from η of 0.2 to 0.6 eV, µΩ·cm": 2.7, "the same for the perfect crystal, which should give zero, µΩ·cm": 0.0, "states at the Fermi level, per eV and atom": 0.37, "the perfect crystal's states there": 0.41}, "PBEsol": {"the residual resistivity, in µΩ·cm": 2.4, "the same from each cell alone, µΩ·cm": [2.8, 2.2, 2.3], "the same from η of 0.2 to 0.6 eV, µΩ·cm": 2.8, "the same for the perfect crystal, which should give zero, µΩ·cm": 0.1, "states at the Fermi level, per eV and atom": 0.4, "the perfect crystal's states there": 0.43}, "LDA": {"the residual resistivity, in µΩ·cm": 2.4, "the same from each cell alone, µΩ·cm": [2.7, 2.2, 2.3], "the same from η of 0.2 to 0.6 eV, µΩ·cm": 2.7, "the same for the perfect crystal, which should give zero, µΩ·cm": 0.1, "states at the Fermi level, per eV and atom": 0.4, "the perfect crystal's states there": 0.42}}, "the methods' range, as % of their mean": 0, "the resistivity over the number of defects for each 100 of all the sites, µΩ·cm": {"r²SCAN": 0.42, "PBEsol": 0.42, "LDA": 0.42}, "each element's rough share of the states at the Fermi level within the atoms' spheres, in r²SCAN, %": {"Al": 96, "Mg": 4}, "the relaxed cells, in PBEsol": {"density, g/cm³": 2.71, "the perfect crystal's density, g/cm³": 2.76, "swelling over the perfect crystal with as many sites, % by volume (unsure by 0.5 points or more)": 1.5, "the largest principal strain of any cell against the perfect crystal, at equal volumes, % (unsure by up to 2 points)": 0.1, "rms move of the atoms from their sites, Å": 0.03, "shortest and typical distance from an atom of the first element to the nearest of the second, Å": {"Mg–Mg": [2.89, 3.64], "Mg–Al": [2.84, 2.86], "Al–Al": [2.79, 2.82]}}, "the first cell": {"vectors, Å": [[4.047, -10.11, 10.103], [4.04, -8.074, -12.107], [14.167, 6.068, 0.001]], "atoms, Å": [["Mg", 18.23, -12.12, -2.0], ["Mg", 10.11, -8.06, -6.05], ["Mg", 12.11, -12.11, -0.03], ["Mg", 16.2, -8.05, 0.02], ["Mg", 14.18, -12.11, 2.06], ["Mg", 8.06, -4.06, -8.06], ["Mg", 6.06, -10.12, -4.03], ["Mg", 16.18, 0.02, -4.01], ["Mg", 16.18, 0.0, 0.0], ["Mg", 8.1, -2.01, -2.01], ["Mg", 8.08, -4.06, 4.02], ["Mg", 10.13, -4.06, 6.08], ["Al", 18.21, -4.03, -10.08], ["Al", 18.21, -6.05, -8.07], ["Al", 18.21, -8.07, -6.06], ["Al", 16.2, -12.12, -4.03], ["Al", 18.22, -10.07, -4.06], ["Al", 20.23, -8.07, -4.04], ["Al", 16.19, -14.17, -2.01], ["Al", 20.26, -10.08, -2.01], ["Al", 12.16, -6.06, -10.09], ["Al", 14.17, -4.06, -10.07], ["Al", 16.21, -2.02, -10.06], ["Al", 10.09, -10.1, -8.1], ["Al", 12.16, -8.08, -8.09], ["Al", 14.18, -6.06, -8.06], ["Al", 16.18, -4.04, -8.07], ["Al", 10.1, -12.13, -6.03], ["Al", 12.13, -10.08, -6.02], ["Al", 14.17, -8.07, -6.04], ["Al", 16.18, -6.06, -6.05], ["Al", 18.18, -4.04, -6.07], ["Al", 10.1, -14.16, -4.03], ["Al", 12.11, -12.13, -4.0], ["Al", 14.16, -10.07, -4.01], ["Al", 16.18, -8.07, -4.03], ["Al", 18.19, -6.08, -4.04], ["Al", 10.09, -16.18, -2.02], ["Al", 12.12, -14.18, -2.03], ["Al", 14.18, -12.13, -2.05], ["Al", 16.18, -10.09, -2.03], ["Al", 18.23, -8.08, -2.02], ["Al", 16.19, -12.12, 0.01], ["Al", 18.25, -10.09, 0.04], ["Al", 20.23, -8.07, 0.02], ["Al", 6.05, -8.08, -10.09], ["Al", 8.08, -6.08, -10.13], ["Al", 10.15, -4.07, -10.14], ["Al", 6.06, -10.1, -8.07], ["Al", 8.06, -8.07, -8.1], ["Al", 10.14, -6.05, -8.1], ["Al", 12.17, -4.05, -8.06], ["Al", 14.17, -2.02, -8.07], ["Al", 16.19, 0.01, -8.05], ["Al", 6.06, -12.15, -6.08], ["Al", 8.08, -10.12, -6.08], ["Al", 12.17, -6.04, -6.05], ["Al", 14.18, -4.04, -6.05], ["Al", 16.18, -2.03, -6.07], ["Al", 8.09, -12.16, -4.03], ["Al", 10.09, -10.11, -4.01], ["Al", 12.15, -8.05, -4.01], ["Al", 14.17, -6.05, -4.04], ["Al", 16.19, -4.04, -4.04], ["Al", 8.08, -14.15, -2.01], ["Al", 10.08, -12.13, -2.03], ["Al", 12.12, -10.07, -2.03], ["Al", 14.15, -8.05, -2.03], ["Al", 16.18, -6.03, -2.03], ["Al", 18.2, -4.04, -1.99], ["Al", 8.07, -16.17, 0.01], ["Al", 10.06, -14.17, -0.02], ["Al", 14.15, -10.07, -0.02], ["Al", 18.23, -6.03, 0.02], ["Al", 16.21, -10.09, 2.06], ["Al", 18.24, -8.06, 2.06], ["Al", 4.04, -8.09, -8.07], ["Al", 6.03, -6.08, -8.08], ["Al", 6.07, -8.07, -6.06], ["Al", 8.06, -6.06, -6.03], ["Al", 10.14, -4.07, -6.0], ["Al", 12.17, -2.02, -6.02], ["Al", 14.15, 0.02, -6.06], ["Al", 8.08, -8.06, -3.99], ["Al", 10.12, -6.04, -3.99], ["Al", 12.15, -4.04, -4.02], ["Al", 14.15, -2.04, -4.03], ["Al", 6.07, -12.15, -1.99], ["Al", 8.09, -10.11, -1.98], ["Al", 10.11, -8.07, -2.01], ["Al", 12.14, -6.05, -2.0], ["Al", 14.16, -4.04, -2.01], ["Al", 16.18, -2.07, -2.0], ["Al", 8.08, -12.13, 0.02], ["Al", 10.08, -10.07, 0.01], ["Al", 12.13, -8.07, 0.01], ["Al", 14.14, -6.03, 0.01], ["Al", 16.18, -4.05, 0.02], ["Al", 8.08, -14.14, 2.03], ["Al", 10.07, -12.1, 2.05], ["Al", 12.11, -10.06, 2.06], ["Al", 14.14, -8.06, 2.05], ["Al", 16.19, -6.03, 2.06], ["Al", 18.21, -4.04, 2.04], ["Al", 14.17, -10.07, 4.08], ["Al", 16.19, -8.06, 4.05], ["Al", 18.21, -6.04, 4.06], ["Al", 4.05, -6.06, -6.06], ["Al", 6.03, -4.03, -6.03], ["Al", 8.06, -1.99, -6.0], ["Al", 4.04, -8.09, -4.04], ["Al", 6.06, -6.06, -4.02], ["Al", 8.08, -4.05, -4.04], ["Al", 10.14, -2.01, -4.05], ["Al", 12.15, 0.01, -4.03], ["Al", 14.14, 2.06, -4.04], ["Al", 6.07, -8.07, -1.98], ["Al", 8.09, -6.05, -2.0], ["Al", 10.13, -4.05, -2.0], ["Al", 12.13, -2.02, -2.01], ["Al", 14.11, 0.01, -2.01], ["Al", 6.07, -10.1, 0.01], ["Al", 8.09, -8.08, 0.0], ["Al", 10.12, -6.07, 0.0], ["Al", 12.14, -4.03, 0.0], ["Al", 14.14, -2.04, 0.01], ["Al", 6.07, -12.11, 2.03], ["Al", 8.08, -10.09, 2.03], ["Al", 10.11, -8.08, 2.02], ["Al", 12.14, -6.06, 2.02], ["Al", 14.16, -4.04, 2.03], ["Al", 16.18, -2.05, 2.04], ["Al", 8.07, -12.11, 4.05], ["Al", 10.1, -10.08, 4.06], ["Al", 12.14, -8.07, 4.05], ["Al", 14.17, -6.05, 4.05], ["Al", 16.19, -4.03, 4.06], ["Al", 14.18, -8.08, 6.07], ["Al", 16.19, -6.05, 6.06], ["Al", 18.21, -4.04, 6.06], ["Al", 6.07, -14.12, 4.04], ["Al", 4.05, -4.01, -4.03], ["Al", 6.04, -2.0, -4.04], ["Al", 8.09, 0.04, -4.05], ["Al", 4.08, -6.06, -2.01], ["Al", 6.06, -4.04, -2.01], ["Al", 10.15, 0.03, -2.01], ["Al", 12.14, 2.04, -2.02], ["Al", 14.16, 4.07, -2.02], ["Al", 4.06, -8.11, 0.02], ["Al", 6.06, -6.06, 0.01], ["Al", 8.09, -4.06, 0.03], ["Al", 10.15, -2.01, 0.03], ["Al", 12.15, 0.01, 0.01], ["Al", 14.15, 2.05, 0.01], ["Al", 6.07, -8.09, 2.03], ["Al", 8.09, -6.09, 2.0], ["Al", 10.15, -4.04, 2.01], ["Al", 12.15, -2.01, 2.02], ["Al", 14.15, 0.0, 2.05], ["Al", 6.07, -10.1, 4.04], ["Al", 8.09, -8.09, 4.05], ["Al", 10.14, -6.11, 4.02], ["Al", 12.16, -4.04, 4.02], ["Al", 14.17, -2.02, 4.05], ["Al", 16.19, 0.0, 4.03], ["Al", 6.06, -12.11, 6.06], ["Al", 8.08, -10.1, 6.06], ["Al", 10.12, -8.09, 6.07], ["Al", 12.17, -6.09, 6.06], ["Al", 14.17, -4.04, 6.06], ["Al", 16.2, -2.01, 6.05], ["Al", 12.15, -8.09, 8.09], ["Al", 14.18, -6.08, 8.06], ["Al", 16.21, -4.03, 8.05], ["Al", 2.0, -3.98, -2.01], ["Al", 4.04, -2.0, -2.01], ["Al", 6.05, 0.02, -2.02], ["Al", 4.05, -4.02, 0.01], ["Al", 6.05, -2.01, 0.02], ["Al", 8.1, 0.03, 0.02], ["Al", 10.13, 2.03, 0.0], ["Al", 12.17, 4.03, 0.0], ["Al", 4.06, -6.07, 2.04], ["Al", 6.05, -4.05, 2.0], ["Al", 8.1, -2.0, 1.99], ["Al", 10.14, 0.01, 2.02], ["Al", 12.14, 2.02, 2.02], ["Al", 4.04, -8.1, 4.04], ["Al", 6.05, -6.1, 4.04], ["Al", 10.15, -1.98, 4.02], ["Al", 12.15, 0.01, 4.04], ["Al", 6.06, -8.11, 6.06], ["Al", 8.07, -6.12, 6.09], ["Al", 12.17, -2.0, 6.05], ["Al", 6.06, -10.11, 8.08], ["Al", 8.08, -8.11, 8.09], ["Al", 10.12, -6.11, 8.1], ["Al", 2.01, -2.01, 0.01], ["Al", 4.03, -0.01, 0.0], ["Al", 6.07, 2.0, -0.01], ["Al", 2.02, -4.02, 2.04], ["Al", 4.03, -2.02, 2.02], ["Al", 6.07, 0.0, 2.02], ["Al", 4.05, -4.06, 4.04], ["Al", 4.04, -6.08, 6.05], ["Al", 4.05, -8.09, 8.07], ["Al", 22.24, -12.12, -2.0]]}, "run_times": ["relaxations with the learned potential PET-MAD, and not DFT, 4 runs (208 atoms): 34 to 49 s each on 4 vCPUs (AMD EPYC).", "PBEsol relaxation, in VASP, 4 runs (208 atoms): 198 to 301 s each on 32 vCPUs (AMD EPYC).", "r²SCAN single point with optical matrix elements, in VASP, 6 runs (208 atoms): 614 to 1,549 s each on 32 vCPUs (AMD EPYC, Intel Xeon).", "PBEsol single point with optical matrix elements, in VASP, 6 runs (208 atoms): 307 to 2,403 s each on 32 vCPUs (AMD EPYC, Intel Xeon).", "LDA single point with optical matrix elements, in VASP, 6 runs (208 atoms): 200 to 1,081 s each on 32 vCPUs (AMD EPYC)."]}